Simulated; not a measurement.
{"property": "XPS core-level shifts at a defect", "host": "monoclinic HfO₂", "formula": "HfO2", "space_group": "P2_1/c", "defect": "Lu on a site of Hf next to Ti on a site of Hf", "symbol": "Lu_Hf–Ti_Hf(-1)", "charge": -1, "series": ["Core-level shifts of Lu in monoclinic HfO₂", "Core-level shifts of Ti in monoclinic HfO₂", "Core-level shifts of the host's atoms around a guest on a site of Hf next to Ti on a site of Hf in monoclinic HfO₂"], "method": "Every value is calculated by DFT, and not measured, in the plane-wave PAW program VASP 6.6.1. The cell has 144 sites, on a lattice from r²SCAN in our DFT code, with one mean-value k-point, a cutoff of 410 eV, a finer grid for the density than usual and the PAW files Hf_sv_GW, Lu, O and Ti_sv. The start is the lowest state of this charge in an earlier search of many sites, shapes and spins, in r²SCAN and HSE06. Its relaxation is in the meta-GGA r²SCAN, as a closed shell. That state's bonds, charges and core levels are used to choose at most three atoms, within 5.5 Å of the defect. On that structure, r²SCAN, the screened hybrid HSE06 and the GGA PBEsol give each one's binding energy as the difference of two total energies (ΔSCF), without and with a whole core hole. Its electron leaves the cell, the valence electrons relax, and the atoms and the other core electrons are held. The hole has no spin, and there is no spin–orbit coupling. Such an energy holds a constant of the PAW file, so only its shift is given, from a reference in the same supercell. Our own code aligns each cell with the perfect one by its far atoms' core levels, and takes out the potential of a charged defect's images, as Kumagai and Oba's point charges (Phys. Rev. B 89, 195205) in the crystal's calculated static permittivity. Bader charges are from critic2, with the smooth valence density summed in the whole density's basins, so they can differ from all-electron ones. The warm-ups start from neutral atoms' density, which in a charged cell draws a harmless warning from VASP's mixer (BRMIX).", "definitions": "A positive shift is to a higher binding energy. It's that between two peaks of one sample, with one Fermi level, in the limit of few defects. A defect that moves the Fermi level also moves all the peaks together, which isn't counted. A charged defect's own potential is counted, with no screening by free carriers or by a nearby defect of the other sign. The initial-state part is from the Kohn–Sham core level in the ground state, and the screening part is the rest, which is negative where the electrons screen the hole better than at the reference. The final state is the one that an SCF with a closed shell reached, and there are no satellites, widths or intensities. Few atoms lie beside a dilute defect, so a shift doesn't show that its peak could be seen. A small v is a vacancy.", "lab_check": "This method missed its lab check, whose mark was a mean miss of 25%. On 36 shifts of a host's atom with one or two known bonds changed, r²SCAN's mean miss was 0.63 eV, or 56% of the measured shifts' mean size (59% in HSE06 and 52% in PBEsol). Of the 34 that were measured at 0.3 eV or more, it gave 33 the right sign and 1 almost no shift, but it gave the smaller shift of Si–H in silicon the wrong sign. All are lines of O, C, Si, Ge or As, so no metal's line was checked, and none was measured at a lone defect in a bulk crystal. They are of the same bond at a surface, at an interface or in a film, where its strain, screening and charge differ. Our shift was too large in 13 of the 14 where our defect was charged (mostly O–H), and too small in 15 of the 22 where it was neutral. On 6 shifts between two forms of a guest, mostly in heavily doped or implanted samples, r²SCAN's mean miss was 2.55 eV (89%), with every sign right. Most of that miss is from two shifts in SiO₂ between forms of opposite charge, which it made about 2.5 times too large.", "known_error": "In our tests in r²SCAN, a cell about twice as large moved 35 shifts at 16 charged defects by a mean 0.02 eV (1.5% of their mean size) and at most 0.08, and 12 shifts at 6 neutral ones by a mean 0.04 eV (6%) and at most 0.15, at a deep defect in silicon. A cutoff of 600 eV with harder PAW files for the light elements moved 20 shifts by a mean 0.01 eV (0.7%). Like atoms' core levels in the perfect cells differ by up to 0.04 eV, and mostly by under 0.01, so a shift of under 0.1 eV means little. Searching 61 defects again, with three times the random moves, found a lower state at 7 of their 183 stable charges (4%).", "lines": [{"line": "Lu 4d", "atom": "Lu1", "which": "the defect's own Lu", "neighbours_in_r²SCAN": "7 O at 2.14 to 2.33 Å", "Bader_charge_in_r²SCAN_e": 2.21, "against": "the line of Lu_Hf(-1) in the same crystal", "shift_eV": {"r²SCAN": 0.16, "HSE06": 0.17, "PBEsol": 0.15}, "agreement_between_methods": "The three methods agree on the sign. They span 0.02 eV, or 13% of their mean size.", "parts_in_r²SCAN_eV": {"initial_state": 0.18, "screening": -0.02}, "alignment_and_images_included_in_r²SCAN_eV": -0.02, "reference_sites_in_r²SCAN": [{"neighbours": "7 O at 2.14 to 2.33 Å", "Bader_charge_e": 2.2}]}, {"line": "Ti 2p", "atom": "Ti2", "which": "the defect's own Ti", "neighbours_in_r²SCAN": "7 O at 1.83 to 2.41 Å", "Bader_charge_in_r²SCAN_e": 2.31, "against": "the line of Ti_Hf(0) in the same crystal", "shift_eV": {"r²SCAN": -0.3, "HSE06": -0.3, "PBEsol": -0.29}, "agreement_between_methods": "The three methods agree on the sign. They span 0.01 eV, or 3% of their mean size.", "parts_in_r²SCAN_eV": {"initial_state": -0.37, "screening": 0.07}, "alignment_and_images_included_in_r²SCAN_eV": -0.24, "reference_sites_in_r²SCAN": [{"neighbours": "7 O at 1.89 to 2.31 Å", "Bader_charge_e": 2.33}]}, {"line": "O 1s", "atom": "O3", "which": "the O whose bonds the defect changes most, or one of several such, which is on or near a site of its own, 1.8 Å from the nearest part of the defect", "neighbours_in_r²SCAN": "1 Ti at 1.83 Å, 1 Hf at 2.15 Å and 1 Lu at 2.21 Å", "Bader_charge_in_r²SCAN_e": -1.21, "against": "the line of O on the same kind of site in the perfect crystal", "shift_eV": {"r²SCAN": -0.19, "HSE06": -0.18, "PBEsol": -0.2}, "shift_from_the_mean_line_of_all_its_sites_eV": {"r²SCAN": -0.43, "HSE06": -0.44, "PBEsol": -0.43}, "agreement_between_methods": "The three methods agree on the sign. They span 0.02 eV, or 11% of their mean size.", "parts_in_r²SCAN_eV": {"initial_state": 0.12, "screening": -0.31}, "alignment_and_images_included_in_r²SCAN_eV": -0.29, "reference_sites_in_r²SCAN": [{"share": 0.5, "neighbours": "4 Hf at 2.14 to 2.25 Å", "Bader_charge_e": -1.36, "shift_from_the_mean_eV": 0.24}, {"is_this_atom's": true, "share": 0.5, "neighbours": "3 Hf at 2.04 to 2.14 Å", "Bader_charge_e": -1.3, "shift_from_the_mean_eV": -0.24}]}], "structure_in_r²SCAN": {"shape": "One Lu lies on a 7-fold site of Hf, with 7 O at 2.14 to 2.33 Å. One Ti lies on a 7-fold site of Hf, with 7 O at 1.83 to 2.41 Å. Those two atoms are 3.82 Å apart.", "largest_force_eV_per_Å": 0.03, "triplet_above_the_closed_shell_at_this_structure_and_k_point_eV": 3.82, "nearest_and_most_shifted_atoms": {"columns": "atom, x, y and z (Å from the defect's middle), Bader charge (e), and initial-state shift (eV; Hf 4f, Lu 4d, O 1s and Ti 2p) from its own site in the perfect crystal, or for one of the defect's own atoms from its reference", "rows": ["Lu1 -1.406 1.271 0.224 +2.21 +0.18", "Ti2 1.406 -1.270 -0.224 +2.31 -0.37", "O3 0.440 0.087 0.522 -1.21 +0.12", "O4 -0.171 -2.361 -0.480 -1.25 +0.07", "O5 0.744 -0.649 -2.050 -1.26 +0.01", "O6 2.101 -2.673 1.157 -1.33 -0.17", "O7 2.997 -0.211 -1.135 -1.34 -0.17", "O8 -0.202 2.875 -0.520 -1.31 -0.54", "O9 -2.104 -0.237 -1.235 -1.37 -0.37", "O10 -0.612 1.968 2.181 -1.31 -0.41", "O11 -3.035 2.459 1.263 -1.37 -0.40", "O12 2.566 -2.853 -1.416 -1.34 -0.30", "O13 -2.552 -0.298 1.464 -1.36 -0.30", "O14 -2.588 2.384 -1.446 -1.37 -0.36", "O15 2.707 -0.190 1.491 -1.33 -0.46", "Hf16 -0.981 -1.713 -2.374 +2.66 -0.16"]}, "references": {"Lu_Hf(-1)": "One Lu lies on a 7-fold site of Hf, with 7 O at 2.14 to 2.33 Å.", "Ti_Hf(0)": "One Ti lies on a 7-fold site of Hf, with 7 O at 1.89 to 2.31 Å."}, "primitive_cell_Å": ["5.1136 0.0000 -0.0068", "0.0000 5.1816 0.0000", "-0.8647 0.0000 5.2237"], "supercell_matrix": [[-1, 2, -1], [1, 2, 1], [2, -1, -1]], "nearest_image_Å": 12.4}, "run_times": ["r²SCAN relaxation in VASP, with core levels and a triplet's single point, 3 runs (144 atoms): 1,082 to 1,594 s each on 16 vCPUs (AMD EPYC).", "r²SCAN relaxation of the perfect cell in VASP, with core levels (144 atoms): 401 s on 16 vCPUs (AMD EPYC).", "r²SCAN single point in VASP, and its Bader charges in critic2, 4 runs (144 atoms): 355 to 600 s each on 16 vCPUs (AMD EPYC).", "r²SCAN single points without a core hole and with each, in VASP, from a semilocal warm-up, 4 runs (144 atoms): 464 to 2,910 s each on 16 vCPUs (AMD EPYC, Intel Xeon).", "HSE06 single point without a core hole, in VASP, from a semilocal warm-up, 4 runs (144 atoms): 1,545 to 2,567 s each on 16 vCPUs (AMD EPYC).", "HSE06 single point with a core hole, in VASP, from a semilocal warm-up, 7 runs (144 atoms): 1,078 to 13,210 s each on 16 vCPUs (AMD EPYC, Intel Xeon).", "PBEsol single points without a core hole and with each, in VASP, from a semilocal warm-up, 4 runs (144 atoms): 318 to 1,011 s each on 16 vCPUs (AMD EPYC).", "PBEsol single point without a core hole, in VASP, from a semilocal warm-up (144 atoms): 178 s on 16 vCPUs (AMD EPYC)."]}